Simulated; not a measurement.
{"formula": "Zn3BeO4", "space_group": "I-42m", "property": "band gap", "method": {"name": "HSE06, without phonons or spin–orbit coupling, but for the values that name the coupling", "program": "dft", "known_error": "In our tests on 31 oxides and halides of Zn, Cd, Ga, In, Ge, Sn or Sb, HSE06's gap was nearly always narrower than the measured one, by 0.55 eV on average."}, "caution": "The crystal's structure or ground state is in some doubt; see the notes after the results.", "values": {"band_gap_eV": 3.39, "gap_type": "direct", "valence_top_at": "Γ", "conduction_bottom_at": "Γ", "least_direct_gap_eV": 3.39, "band_gap_with_spin_orbit_eV": 3.37}, "structure": {"cell": {"a": 4.375, "c": 8.617}, "sites": [["Zn", "2a", 0, 0, 0], ["Zn", "4d", 0, 0.5, 0.25], ["Be", "2b", 0, 0, 0.5], ["O", "8i", 0.2196, 0.2196, 0.3884]], "relaxed_in": "r²SCAN", "starting_structure": "a calculated one from the Materials Project"}, "ground_state": {"method": "r²SCAN", "program": "dft", "energy_above_hull_meV_per_atom": 39, "band_gap_eV": 2.14, "magnetic_order": "none"}, "notes_on_the_results": {"notes": ["The gap with spin–orbit coupling is HSE06's, less the 0.02 eV that the coupling takes from the gap in r²SCAN on this structure.", "The remaining notes are on the crystal's structure and ground state.", "Another structure of this formula, one from Alexandria in space group Pmn2_1, lies 16 meV per atom below the crystal."]}, "run_times": {"this_property": ["HSE06 single point with band energies (8 atoms, 147 k-points, bands at 5 k-points): 14 s on 16 vCPUs (AMD EPYC).", "r²SCAN+SOC single point with band energies (8 atoms, 128 k-points, with a search for the band edges over many further k-points): 8 s on 16 vCPUs (AMD EPYC).", "Together these used 5.9 vCPU-minutes.", "Of these, the runs added for a study of the band edges with spin–orbit coupling (methods run: r²SCAN+SOC) used 2.1 vCPU-minutes.", "A calculation may also rest on runs that weren't added for it."]}}